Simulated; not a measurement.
{"formula": "Ca6Mg5Al2Si11O36", "space_group": "P1", "property": "spin–orbit splittings at the band edges", "method": {"name": "r²SCAN with spin–orbit coupling", "program": "dft", "known_error": "In our tests on 11 semiconductors with no atom heavier than tellurium, r²SCAN's split-off energies were typically 5% under the measured ones (in Carrier and Wei, arXiv:cond-mat/0403409), while its gaps are usually too narrow, and its spin splittings have had only one test against measurement (Sakano et al., arXiv:1205.3005)."}, "notes": ["The bands, and so the gap, were made self-consistent with spin–orbit coupling, with no atom moved.", "But for a few atoms, the crystal's cell is nearly 3 copies of a smaller one. The smaller cell's bands and phonon branches are folded into this one's zone, so a gap may be direct, or a state or mode lie at Γ, only by that folding.", "Coordinates of k are in the reciprocal axes of the conventional cell.", "The remaining notes are on the crystal's structure and ground state.", "The gap in r²SCAN is typically 20 to 30% too narrow, by our tests."], "structure": {"cell": {"a": 6.576, "b": 6.573, "c": 15.815, "alpha": 78.02, "beta": 78.24, "gamma": 84.58}, "sites": [["Ca", "1a", 0, 0, 0], ["Ca", "1a", 0.0065, 0.997, 0.6689], ["Ca", "1a", 0.6032, 0.3919, 0.5008], ["Ca", "1a", 0.6076, 0.39, 0.8351], ["Ca", "1a", 0.6089, 0.4003, 0.1651], ["Ca", "1a", 1.0034, 0.9996, 0.3335], ["Mg", "1a", 0.2135, 0.7877, 0.5003], ["Mg", "1a", 0.2137, 0.7908, 0.1664], ["Mg", "1a", 0.3958, 0.6062, 0.3334], ["Mg", "1a", 0.3984, 0.61, 0.9982], ["Mg", "1a", 0.3992, 0.6022, 0.6668], ["Al", "1a", 0.2228, 0.7878, 0.8329], ["Al", "1a", 0.6969, 0.8846, 0.8427], ["Si", "1a", 0.1117, 0.3157, 0.4943], ["Si", "1a", 0.1134, 0.3211, 0.1601], ["Si", "1a", 0.1172, 0.3125, 0.826], ["Si", "1a", 0.4985, 0.0779, 0.3399], ["Si", "1a", 0.4992, 0.0807, 0.0081], ["Si", "1a", 0.5047, 0.0759, 0.6759], ["Si", "1a", 0.684, 0.8888, 0.5067], ["Si", "1a", 0.6845, 0.8933, 0.1742], ["Si", "1a", 0.9245, 0.5046, 0.3275], ["Si", "1a", 0.927, 0.503, 0.6606], ["Si", "1a", 0.931, 0.5064, 0.9903], ["O", "1a", 0.1007, 0.671, 0.2974], ["O", "1a", 0.1042, 0.6686, 0.6311], ["O", "1a", 0.1081, 0.6751, 0.9569], ["O", "1a", 0.1911, 0.0862, 0.1901], ["O", "1a", 0.1955, 0.0828, 0.5248], ["O", "1a", 0.2011, 0.0752, 0.8541], ["O", "1a", 0.277, 0.4931, 0.464], ["O", "1a", 0.2771, 0.4969, 0.7992], ["O", "1a", 0.2797, 0.4974, 0.1301], ["O", "1a", 0.3325, 0.9013, 0.3694], ["O", "1a", 0.333, 0.9025, 0.0365], ["O", "1a", 0.3383, 0.8936, 0.7108], ["O", "1a", 0.4084, 0.312, 0.9775], ["O", "1a", 0.409, 0.3052, 0.6452], ["O", "1a", 0.417, 0.3111, 0.3082], ["O", "1a", 0.4866, 0.725, 0.8668], ["O", "1a", 0.5083, 0.7217, 0.5367], ["O", "1a", 0.5086, 0.7265, 0.2029], ["O", "1a", 0.6311, 0.0761, 0.0891], ["O", "1a", 0.6362, 0.0666, 0.4184], ["O", "1a", 0.6547, 0.0721, 0.7466], ["O", "1a", 0.6686, 0.0286, 0.5843], ["O", "1a", 0.6784, 0.0279, 0.2531], ["O", "1a", 0.683, 0.0357, 0.9249], ["O", "1a", 0.6911, 0.5853, 0.358], ["O", "1a", 0.6941, 0.5846, 0.6916], ["O", "1a", 0.6975, 0.5906, 0.017], ["O", "1a", 0.9162, 0.809, 0.1414], ["O", "1a", 0.9176, 0.8077, 0.4767], ["O", "1a", 0.9367, 0.3675, 0.2486], ["O", "1a", 0.9363, 0.3642, 0.5825], ["O", "1a", 0.9474, 0.3571, 0.9158], ["O", "1a", 0.9552, 0.8034, 0.8108], ["O", "1a", 0.9728, 0.3268, 0.4158], ["O", "1a", 0.9738, 0.3387, 0.0814], ["O", "1a", 0.9772, 0.3268, 0.749]], "relaxed_in": "r²SCAN", "starting_structure": "a calculated one from the Materials Project"}, "values": {"r²SCAN_gap_without_the_coupling_eV": 5.84, "r²SCAN_gap_with_the_coupling_eV": 5.83, "valence_top_at": "near k = (0.17, −0.08, 0.08)", "conduction_bottom_at": "Γ", "valence_spin_splitting_meV": 2, "valence_spin_splitting_coefficient_α_eV_Å": "under 0.05", "conduction_spin_splitting_meV": 0, "conduction_spin_splitting_coefficient_α_eV_Å": "under 0.05"}, "ground_state": {"method": "r²SCAN", "program": "dft", "energy_above_hull_meV_per_atom": 5, "magnetic_order": "none"}, "notes_on_the_results": {"notes": ["Without the coupling, neither edge is a threefold level that lies clear of the other bands, so no split-off energy is given.", "Spins at the valence edge: the band's two branches lie 2.2 meV apart. The edge lies 0.187 Å⁻¹ from Γ, where time reversal makes them meet, and 2.1 meV higher than the band there. Near Γ they have no splitting that is linear in k, or one with a coefficient under 0.05 eV Å. The fit gives about 0.010, which is too small to be resolved here.", "Spins at the conduction edge: the band's two branches lie within 1 meV of each other. Near Γ they have no splitting that is linear in k, or one with a coefficient under 0.05 eV Å."]}, "run_times": {"this_property": ["r²SCAN+SOC single point with band energies (60 atoms, 18 k-points, with a search for the band edges over many further k-points): 6.8 min on 16 vCPUs (AMD EPYC)."]}}